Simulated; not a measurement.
{"formula": "Cu6InO8Cl", "space_group": "Fm-3m", "property": "magnetic ordering temperature, exchange couplings and magnons", "method": {"name": "r²SCAN linear response, with a classical Monte Carlo", "program": "The DFT code and UppASD 6.0.2"}, "notes": ["These values belong to the calculated collinear order, which may well not be the real one, and another order would have others.", "The spins are turned slightly, with all the electrons free to relax, and the energy is mapped on E = −Σ J e·e over pairs of unit vectors, so a positive J favours parallel spins.", "The model leaves out anisotropy, which can hold a collinear order against a small gain.", "The Curie–Weiss temperature is much rougher than an ordering temperature, and can have the wrong sign where couplings compete.", "A coupling's neighbours are the number of such pairs that an atom of its first site has, on average.", "The remaining notes are on the crystal's structure and ground state.", "Without a U, r²SCAN can turn an insulating oxide or halide with moments into a metal.", "r²SCAN can give a metal moments that are too large, or that the real one lacks, and can choose the wrong order."], "caution": "Some of these results are doubtful; see the notes after them.", "structure": {"cell": {"a": 9.099}, "sites": [["Cu", "24d", 0, 0.25, 0.25], ["In", "4a", 0, 0, 0], ["Cl", "4b", 0.5, 0.5, 0.5], ["O", "32f", 0.1427, 0.1427, 0.1427]], "relaxed_in": "r²SCAN", "starting_structure": "a calculated one from the Materials Project"}, "values": {"curie_temperature_K": null, "mean_field_temperature_K": null, "curie_weiss_temperature_K": 87, "model_keeps_the_order": false, "magnon_bandwidth_meV": null, "mean_spins_with_what_they_induce_μB": {"Cu": 0.6}, "chief_couplings": [{"pair": "Cu–Cu", "distance_Å": 3.22, "neighbours": 8, "spins": "33% opposed", "J_meV": {"from": -0.45, "to": 7.25}}, {"pair": "Cu–Cu", "distance_Å": 4.55, "neighbours": 4, "spins": "33% opposed", "J_meV": 1.77}, {"pair": "Cu–Cu", "distance_Å": 4.55, "neighbours": 0.667, "spins": "opposed", "J_meV": 1.01}, {"pair": "Cu–Cu", "distance_Å": 4.55, "neighbours": 1.33, "spins": "parallel", "J_meV": 0.39}, {"pair": "Cu–Cu", "distance_Å": 5.57, "neighbours": 16, "spins": "33% opposed", "J_meV": {"from": -2.96, "to": 0.3}}, {"pair": "Cu–Cu", "distance_Å": 6.43, "neighbours": 12, "spins": "parallel", "J_meV": {"from": -4.56, "to": 4.42}}, {"pair": "Cu–Cu", "distance_Å": 7.19, "neighbours": 16, "spins": "33% opposed", "J_meV": {"from": -0.48, "to": -0.14}}, {"pair": "Cu–Cu", "distance_Å": 8.51, "neighbours": 32, "spins": "33% opposed", "J_meV": {"from": -0.23, "to": 0.3}}, {"pair": "Cu–Cu", "distance_Å": 9.1, "neighbours": 6, "spins": "parallel", "J_meV": {"from": -1.24, "to": 0.09}}]}, "ground_state": {"method": "r²SCAN", "program": "dft", "energy_above_hull_meV_per_atom": 0, "magnetic_order": "ferrimagnetic", "kind_of_order_is_decided_in_this_method": false}, "notes_on_the_results": {"notes": ["An oxide or a halide without a gap is often a false metal, whose couplings can be far from the real crystal's.", "In this calculation it is a metal. The moment on O (0.12 μB) counts as induced, and not as a spin. Induced moments are by Hirshfeld's partitioning.", "All of one atom's couplings add up to: Cu +34.8 meV. In such a sum each counts as positive where it favours this order. The model fades them out between 12 and 24 Å, and each sum is of the faded ones, though the chief couplings are given whole. Pairs that the crystal's symmetry relates have different couplings in this order, which no Heisenberg model on a rigid lattice would give. One cause may be that the order strains the cell, so that the pairs' lengths differ from those listed by up to 0.03 Å. The couplings are therefore averaged, and then add up to: Cu +8.54 meV. In the model, parallel spins lie 7.2 meV per spin below this order, with the structure held.", "Cooled in UppASD, the model ends in a spiral or canted state, 7.2 meV per spin below this order. That gain is 62.8% of the cooled state's energy. In that state the Cu–Cu pairs at 3.22 Å that are opposed in this order have a mean cosine of +0.99, and the Cu–Cu pairs at 5.57 Å that are opposed in this order have a mean cosine of +0.97. That is for the averaged couplings. With those that were calculated, a small turn lowers this order's energy.", "In a classical Monte Carlo (UppASD) the cooled state orders at 36 K, against 89 K in mean field. Since that state isn't the collinear order that was calculated, neither of its temperatures is given as a value. Couplings from small turns may not hold so far from the calculated order, so they suggest only that turning some spins would lower it. Moments this small change their size as they turn, which the model leaves out, so the temperatures may be wrong by a factor of two or more. In a ferrimagnet the Curie–Weiss temperature describes only the susceptibility far above the transition, and says little about the transition itself.", "The response is on a k-mesh of 512 points, with a smearing of 0.1 eV.", "A metal's distant couplings converge slowly. In our test on 142 metals of up to 16 atoms, by the force theorem, a k-mesh 1.5 times as fine, with the couplings faded out by 36 Å, changed the mean-field temperature by a median 1%. It changed those stiffnesses and magnon speeds that we would give as values by a median 3%, and one in ten by over 14%, and it reversed the order's stability against small turns in 9 of the metals.", "The remaining notes are on the crystal's structure and ground state.", "The magnetic order is undecided, since the lowest states are too close to rank with confidence.", "In its magnetic order, a distortion strains the crystal by up to 0.5% and shifts atoms by up to 0.03 Å, which is averaged out in the structure that is given."]}, "run_times": {"this_property": ["r²SCAN single point (16 atoms, 72 k-points, spin-polarised, light settings): 12 s on 4 vCPUs (AMD EPYC).", "r²SCAN single point with exchange couplings (16 atoms, 8×8×8 k-mesh, spin-polarised): 6.7 min on 16 vCPUs (Intel Xeon).", "UppASD, classical Heisenberg Monte Carlo temperature scan with the model's ground state (6 spins and 5,598 couplings per cell, supercells of some thousands of spins): 5.4 min on 4 vCPUs (AMD EPYC).", "Together these used 2.1 vCPU-hours."]}}